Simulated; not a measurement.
{"formula": "PrVO4", "space_group": "I4_1/amd", "property": "band gap under pressure", "method": {"name": "r²SCAN, from cells of slightly less and more volume with the shape and atoms relaxed, at 0 K", "program": "our DFT code", "known_error": "In our tests of r²SCAN on nine mostly stiff crystals without moments, the gap's dE/d ln V was on average 1.0 eV from the measured one and its dE/dP 7 meV per GPa, though a soft crystal's error per GPa can be many times that; none of those tests used our PAW files with 4f in the core."}, "notes": ["With 4f held in the core, the band edges are those of the other electrons, and the real crystal may have a 4f level between them.", "The remaining notes are on the crystal's structure and ground state.", "Pr is calculated as trivalent, with its 4f electrons held in the core, so their moment and levels are left out. Its PAW file is pslibrary's, regenerated with an added f projector that was set by agreement with VASP.", "Pr's filled 4f level can really lie above the anions' bands, and narrow the gap greatly.", "The gap in r²SCAN is usually too narrow, unless a real 4f level lies inside it."], "caution": "The crystal's structure or ground state is in some doubt; see the notes after the results.", "values": {"gap_slope_with_pressure_meV_per_GPa": 9.0, "gap_slope_with_log_volume_eV": -1.09, "least_direct_gap_slope_with_log_volume_eV": -1.09, "hydrostatic_bulk_modulus_GPa": 121}, "structure": {"origin_choice": 2, "cell": {"a": 7.415, "c": 6.479}, "sites": [["Pr", "4a", 0, 0.75, 0.125], ["V", "4b", 0, 0.25, 0.375], ["O", "16h", 0, 0.0717, 0.2075]], "relaxed_in": "r²SCAN", "starting_structure": "a calculated one from the Materials Project"}, "ground_state": {"method": "r²SCAN", "program": "our DFT code", "energy_above_hull_meV_per_atom": 0, "band_gap_eV": 3.39, "magnetic_order_without_4f_moments": "none"}, "notes_on_the_results": {"notes": ["With 2% less and more volume (steps of 0.02 in ln V), and the shape and atoms relaxed, the pressure changes by +2.56 and −2.28 GPa, which is a bulk modulus of 121 GPa. Each 1% of volume changes a by 0.41% and c by 0.18%.", "The r²SCAN gap changes by +23 meV when squeezed and by −21 meV when stretched, so dE/d ln V is −1.09 eV and dE/dP is 9.0 meV per GPa.", "The gap stays direct, so the least direct gap has nearly the same slope.", "The remaining notes are on the crystal's structure and ground state.", "Learned potentials relaxed some other structures of this formula and put them higher, and DFT didn't calculate them, so one may still be lower."]}, "run_times": {"this_property": ["Our DFT code, r²SCAN relaxation in a fixed cell, 5 runs (12 atoms, 6×6×6 k-mesh): from 5 s (1 step) to 13 s (3 steps) on 16 vCPUs (AMD EPYC), summing to 50 s.", "Our DFT code, r²SCAN single point with band energies, 3 runs (12 atoms, 45 k-points, bands at 38 k-points): 9 s each on 4 vCPUs (AMD EPYC), summing to 27 s.", "Together these used 15 vCPU-minutes."]}}